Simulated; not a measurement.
{"material": "amorphous SiO₂/largely crystalline HfO₂ with an oxide layer of 75% Po and 25% Dy", "family": "dipole layers between amorphous silica and largely crystalline hafnia", "design": {"dopant": "Dy", "codopant": "Po", "share": 75}, "added_cations_1e14_per_cm2": {"Dy": 1.81, "Po": 5.44}, "method": "Learned potentials made this structure. NEP89 quenched the two films, and PET-MAD relaxed them, and then, with every mass set to 25 u, melted the middle of the stack at 5000 K, held it at 3200 K for 4.5 ps, cooled it to 1400 K in 9 ps and then to 100 K, and relaxed it. r²SCAN in our DFT code at 500 eV (PAW, Γ point, dipole correction) then relaxed it for up to 12 steps, towards 0.12 eV/Å. Atoms tagged 0 stayed where the potentials put them, and those tagged 2 moved as one body. The undoped stacks' and crystalline oxides' values were calculated beforehand in our DFT code, with the same PAW files. A threshold shift is the vacuum step of a blank, which is the same stack with a layer of HfO₂, less this stack's. The learned potential is poor for open 4f shells, so it melted Y in place of Dy, and only the DFT relaxation tells the two apart. There Dy is trivalent, with its 4f electrons held in the core, so their levels are left out of the gap.", "check_against_measurements": "This method missed its check: for six elements, differences between mean shifts were 0.32 V off, where 0.25 was allowed and predicting no change gives 0.44. That supports a large change's direction, and not its size. The other quantities are unchecked. Measured with Dy alone, in other stacks: about −0.25 V from a 1 nm cap, of which an unknown share reached the interface (Van Elshocht et al., Journal of Vacuum Science and Technology B 27, 209, 2009). No measured shift was compared for Po.", "limits": "There is no silicon channel, gate metal or fixed charge, and the layer was put at the interface by hand. The potentials have no explicit long-range electrostatics. PET-MAD's energies favour large dipoles more than r²SCAN's do, so it probably exaggerates differences between layers. The slab's free faces can set its gap. The melt's height is fixed by an assumed volume for each oxide, which the added thickness mostly repeats.", "note": "This is one small glass. Its step scatters from glass to glass by 0.6 to 1.2 V, depending on the layer, so only the mean of many is a prediction. A state's shares are as our DFT code divides it among the atoms, and another division would give other shares.", "caution": "Some of these results are doubtful; see the notes after them.", "zero_of_the_shifts": "The blank only adds HfO₂ to HfO₂, which should shift nothing, yet its vacuum step lies 0.26 ± 0.05 V from that of the stack with no layer, for an unknown cause. So the zero of these shifts is unsure by about that much, and those from the blank were mostly more negative than the measured ones.", "threshold_shift_of_all_cells_V": {"mean": -0.756, "standard_error": 0.068, "cells": 127, "mean_from_the_stack_with_no_layer": -0.495}, "r2SCAN": {"vacuum_step_hafnia_less_silica_eV": -0.98, "slab_gap_eV": 3.215, "highest_filled_state_shares": {"O": 0.92, "Si": 0.0, "Hf": 0.03, "Dy": 0.0, "Po": 0.04}, "lowest_empty_state_shares": {"O": 0.46, "Si": 0.01, "Hf": 0.04, "Dy": 0.0, "Po": 0.49}, "threshold_shift_V": -0.579, "largest_force_left_eV_per_angstrom": 0.179, "dopants": {"Dy": {"effective_coordination_number": 5.93, "oxygen_bond_angstrom": 2.289, "share_of_its_oxygens_on_Si": 0.4, "share_of_its_oxygens_on_Hf": 0.5}, "Po": {"effective_coordination_number": 3.36, "oxygen_bond_angstrom": 2.057, "share_of_its_oxygens_on_Si": 0.25, "share_of_its_oxygens_on_Hf": 0.65}}, "Si_O_Si_bridges": 43, "oxygens_on_one_Si": 11, "O_O_bonds": 0}, "structure_from_the_learned_potentials": {"cell_angstrom": [10.5, 10.5, 29.0], "elements": "O O Si O O O O Si Si O O Si O O O Si O O Si Si Si O O Si O O O Si O O Si Si O O O O O Si Si O O O Si Si O O Si O O Si O O O O O O O O O Si O Si Si O O O O Si Si O O Si O Hf O Hf O Hf Hf O O Hf Hf O O O O Hf O O O O O O O Hf O Hf O Hf O Hf O O Hf O O Hf O O O Hf O Hf O O O O O Hf O O O Hf O O O O Hf Hf O Hf Hf Hf O O O Hf O O O O O Hf O O Dy Po Po Po O O O O Po O Po O O O O O O Po O O Dy", "tags": "01110100010100111001001000001100110001001010111011101010000110101111011111221112112122221122211211111212211122222222111112111212122112122221122211111111111111111111111", "positions_angstrom": [[2.293, 9.936, 6.988], [7.856, 0.595, 9.684], [6.133, 7.783, 11.91], [2.57, 5.485, 10.556], [10.026, 10.475, 7.193], [9.969, 6.03, 11.661], [7.614, 9.796, 5.884], [3.198, 8.731, 6.394], [0.568, 2.601, 8.461], [5.153, 6.761, 12.74], [9.346, 1.275, 5.096], [5.105, 1.169, 16.495], [1.461, 1.271, 8.469], [9.196, 4.045, 5.228], [5.619, 4.106, 12.6], [6.642, 6.479, 9.496], [1.514, 5.43, 15.39], [6.15, 9.936, 8.04], [1.002, 10.329, 7.888], [5.786, 3.808, 11.0], [3.392, 6.002, 7.27], [3.493, 7.612, 7.546], [4.554, 1.179, 13.014], [0.441, 7.893, 5.593], [5.853, 1.203, 6.078], [0.282, 7.858, 7.235], [1.754, 5.787, 7.336], [6.083, 5.442, 6.535], [8.22, 6.786, 9.676], [3.725, 0.373, 16.216], [0.398, 6.431, 8.045], [9.341, 2.633, 6.017], [6.218, 5.153, 10.287], [4.265, 3.397, 10.414], [2.081, 8.043, 5.321], [0.166, 2.857, 6.919], [4.703, 9.292, 5.912], [3.071, 4.297, 9.613], [6.062, 10.117, 6.423], [10.09, 9.16, 5.012], [2.341, 7.54, 13.989], [6.029, 2.026, 8.539], [1.143, 6.185, 11.186], [9.2, 10.286, 5.788], [0.935, 9.392, 9.222], [1.667, 3.575, 9.162], [0.675, 9.045, 10.788], [9.614, 5.577, 7.45], [7.1, 2.814, 10.85], [5.25, 5.358, 13.602], [9.729, 2.476, 9.545], [6.267, 6.156, 7.978], [3.721, 5.163, 14.194], [4.55, 5.86, 6.069], [5.344, 0.328, 10.459], [10.116, 6.56, 5.082], [7.469, 5.895, 5.762], [5.995, 3.833, 6.539], [8.076, 2.392, 6.997], [6.308, 0.555, 9.204], [7.664, 7.17, 12.164], [9.087, 5.544, 5.873], [8.478, 1.875, 10.479], [3.85, 4.76, 8.24], [9.589, 8.633, 11.063], [3.505, 9.272, 12.024], [5.871, 7.693, 10.298], [8.936, 7.13, 11.109], [6.465, 2.39, 7.021], [6.325, 5.481, 14.787], [0.479, 6.404, 9.589], [2.28, 5.938, 13.984], [10.174, 7.593, 17.131], [8.716, 0.923, 19.832], [4.878, 0.696, 21.978], [8.37, 1.958, 23.557], [3.478, 6.396, 18.539], [1.493, 5.801, 19.782], [1.651, 0.54, 16.398], [6.616, 3.109, 23.986], [2.947, 10.054, 20.346], [7.006, 8.726, 18.721], [10.116, 4.544, 22.455], [10.232, 0.623, 15.777], [4.877, 5.946, 21.973], [10.123, 0.667, 23.932], [1.366, 0.701, 21.974], [4.872, 7.205, 23.554], [7.893, 2.171, 17.585], [0.375, 2.344, 13.617], [10.125, 8.359, 23.984], [8.373, 8.674, 22.171], [4.874, 8.673, 22.166], [6.753, 10.27, 20.219], [8.596, 10.194, 18.124], [4.87, 1.958, 23.557], [10.156, 2.188, 20.054], [8.314, 0.648, 16.246], [7.198, 8.253, 16.814], [4.638, 0.498, 19.775], [8.376, 9.747, 14.483], [1.367, 1.959, 23.556], [6.739, 4.608, 20.374], [1.367, 3.425, 22.165], [1.369, 7.209, 23.551], [3.222, 1.978, 19.599], [1.829, 9.095, 17.176], [10.025, 5.749, 16.567], [6.626, 0.668, 23.929], [4.87, 3.42, 22.162], [3.119, 5.916, 23.917], [10.122, 9.796, 22.458], [8.365, 5.951, 21.974], [3.118, 4.539, 22.452], [8.367, 3.424, 22.167], [1.361, 5.949, 21.971], [8.754, 7.825, 19.393], [8.061, 2.016, 14.567], [5.147, 2.737, 15.988], [0.069, 8.888, 18.519], [9.532, 3.991, 15.622], [3.12, 8.356, 23.983], [1.487, 5.446, 12.708], [4.986, 5.47, 19.699], [4.207, 7.87, 15.955], [6.62, 5.916, 23.93], [1.293, 7.703, 19.505], [6.62, 8.358, 23.988], [3.501, 8.203, 17.696], [6.625, 9.791, 22.46], [8.378, 0.701, 21.976], [1.471, 1.206, 19.981], [8.285, 5.902, 19.786], [6.618, 4.543, 22.457], [4.919, 9.192, 18.676], [10.117, 3.11, 23.984], [3.12, 0.667, 23.925], [8.371, 7.206, 23.558], [3.119, 3.108, 23.982], [3.14, 4.756, 20.388], [10.08, 10.042, 20.343], [1.372, 8.676, 22.16], [10.116, 5.917, 23.927], [3.123, 9.792, 22.458], [6.182, 9.184, 12.675], [5.439, 4.462, 18.031], [6.704, 0.688, 13.256], [3.588, 9.113, 14.223], [6.884, 3.852, 16.721], [3.49, 0.644, 11.399], [0.988, 10.376, 11.65], [1.813, 10.176, 14.485], [5.411, 1.189, 18.076], [1.142, 4.953, 17.898], [2.786, 4.331, 16.737], [9.042, 6.597, 14.978], [9.289, 3.491, 13.707], [0.823, 0.439, 18.283], [6.335, 6.976, 19.481], [1.966, 2.558, 16.532], [8.785, 1.366, 12.003], [8.5, 5.274, 17.863], [10.13, 5.132, 20.283], [7.45, 7.783, 14.859], [1.497, 7.776, 11.354], [6.291, 0.411, 15.636], [10.325, 0.235, 13.465]]}, "structure_after_r2SCAN": {"cell_angstrom": [10.5, 10.5, 29.0], "elements": "O O Si O O O O Si Si O O Si O O O Si O O Si Si Si O O Si O O O Si O O Si Si O O O O O Si Si O O O Si Si O O Si O O Si O O O O O O O O O Si O Si Si O O O O Si Si O O Si O Hf O Hf O Hf Hf O O Hf Hf O O O O Hf O O O O O O O Hf O Hf O Hf O Hf O O Hf O O Hf O O O Hf O Hf O O O O O Hf O O O Hf O O O O Hf Hf O Hf Hf Hf O O O Hf O O O O O Hf O O Dy Po Po Po O O O O Po O Po O O O O O O Po O O Dy", "tags": "01110100010100111001001000001100110001001010111011101010000110101111011111221112112122221122211211111212211122222222111112111212122112122221122211111111111111111111111", "positions_angstrom": [[2.293, 9.936, 6.988], [7.887, 0.619, 9.66], [6.298, 7.88, 11.915], [2.614, 5.49, 10.541], [10.026, 10.475, 7.193], [10.094, 6.049, 11.692], [7.614, 9.796, 5.884], [3.198, 8.731, 6.394], [0.568, 2.601, 8.461], [5.34, 6.893, 12.794], [9.346, 1.275, 5.096], [5.384, 1.57, 16.252], [1.461, 1.271, 8.469], [9.196, 4.045, 5.228], [5.693, 4.226, 12.602], [6.712, 6.465, 9.491], [1.773, 5.76, 15.389], [6.15, 9.936, 8.04], [1.002, 10.329, 7.888], [5.809, 3.829, 11.026], [3.392, 6.002, 7.27], [3.493, 7.612, 7.546], [4.756, 1.372, 12.884], [0.441, 7.893, 5.593], [5.853, 1.203, 6.078], [0.282, 7.858, 7.235], [1.754, 5.787, 7.336], [6.083, 5.442, 6.535], [8.298, 6.742, 9.686], [3.965, 0.835, 16.059], [0.398, 6.431, 8.045], [9.341, 2.633, 6.017], [6.32, 5.108, 10.247], [4.293, 3.422, 10.436], [2.081, 8.043, 5.321], [0.166, 2.857, 6.919], [4.703, 9.292, 5.912], [3.086, 4.288, 9.609], [6.062, 10.117, 6.423], [10.09, 9.16, 5.012], [2.605, 7.803, 14.002], [6.029, 2.026, 8.539], [1.258, 6.258, 11.185], [9.2, 10.286, 5.788], [0.977, 9.375, 9.186], [1.683, 3.559, 9.181], [0.757, 9.088, 10.756], [9.614, 5.577, 7.45], [7.08, 2.75, 10.939], [5.452, 5.482, 13.625], [9.716, 2.544, 9.49], [6.267, 6.156, 7.978], [3.928, 5.384, 14.256], [4.55, 5.86, 6.069], [5.371, 0.297, 10.414], [10.116, 6.56, 5.082], [7.469, 5.895, 5.762], [5.995, 3.833, 6.539], [8.076, 2.392, 6.997], [6.337, 0.558, 9.181], [7.812, 7.237, 12.176], [9.087, 5.544, 5.873], [8.516, 1.906, 10.432], [3.85, 4.76, 8.24], [9.687, 8.637, 11.015], [3.668, 9.408, 12.052], [5.989, 7.696, 10.316], [9.051, 7.137, 11.09], [6.465, 2.39, 7.021], [6.589, 5.578, 14.751], [0.517, 6.438, 9.592], [2.511, 6.211, 13.974], [10.578, 7.909, 17.167], [9.174, 1.517, 19.659], [5.336, 1.307, 21.806], [8.828, 2.569, 23.384], [3.863, 6.865, 18.388], [1.956, 6.385, 19.631], [1.887, 1.023, 16.179], [7.074, 3.72, 23.813], [3.378, 10.641, 20.158], [7.391, 9.292, 18.631], [10.574, 5.154, 22.282], [10.413, 0.832, 15.665], [5.336, 6.557, 21.8], [10.581, 1.278, 23.759], [1.825, 1.312, 21.801], [5.33, 7.816, 23.382], [8.277, 2.508, 17.446], [0.598, 2.608, 13.488], [10.584, 8.97, 23.812], [8.832, 9.285, 21.998], [5.333, 9.284, 21.993], [7.178, 10.831, 20.054], [9.076, 10.676, 18.084], [5.329, 2.569, 23.385], [10.619, 2.768, 19.854], [8.508, 0.893, 16.177], [7.717, 9.252, 16.614], [5.066, 1.043, 19.578], [8.586, 10.029, 14.18], [1.826, 2.569, 23.383], [7.183, 5.164, 20.202], [1.825, 4.036, 21.992], [1.827, 7.82, 23.378], [3.663, 2.512, 19.269], [2.094, 9.584, 16.937], [10.352, 6.146, 16.441], [7.085, 1.278, 23.756], [5.328, 4.031, 21.99], [3.578, 6.527, 23.744], [10.581, 10.406, 22.285], [8.824, 6.562, 21.801], [3.577, 5.15, 22.279], [8.826, 4.035, 21.994], [1.82, 6.56, 21.798], [9.133, 8.385, 19.29], [8.308, 2.313, 14.43], [5.45, 3.153, 15.834], [0.443, 9.424, 18.362], [9.727, 4.437, 15.428], [3.578, 8.967, 23.81], [1.682, 5.662, 12.746], [5.413, 5.974, 19.515], [4.492, 8.343, 16.014], [7.079, 6.527, 23.758], [1.871, 8.32, 19.265], [7.078, 8.968, 23.815], [3.722, 8.739, 17.744], [7.084, 10.402, 22.287], [8.836, 1.311, 21.803], [1.908, 1.764, 19.787], [8.722, 6.44, 19.612], [7.077, 5.154, 22.284], [5.277, 9.656, 18.612], [10.576, 3.721, 23.812], [3.578, 1.278, 23.752], [8.83, 7.817, 23.386], [3.577, 3.718, 23.81], [3.565, 5.283, 20.224], [10.577, 10.633, 20.181], [1.83, 9.286, 21.988], [10.575, 6.528, 23.754], [3.581, 10.402, 22.285], [6.382, 9.3, 12.662], [5.76, 4.863, 17.898], [6.929, 0.935, 13.088], [3.792, 9.416, 14.229], [7.194, 4.208, 16.585], [3.616, 0.74, 11.388], [1.087, 10.437, 11.56], [2.077, 10.566, 14.308], [5.865, 1.511, 17.795], [1.508, 5.368, 17.858], [3.091, 4.721, 16.696], [9.334, 7.147, 14.94], [9.52, 3.757, 13.59], [1.246, 0.972, 18.11], [6.751, 7.465, 19.167], [2.213, 3.032, 16.306], [8.955, 1.443, 11.91], [8.82, 5.706, 17.712], [10.574, 5.743, 20.114], [7.716, 8.253, 14.794], [1.625, 7.845, 11.303], [6.495, 0.786, 15.325], [10.528, 0.506, 13.356]]}, "notes_on_the_results": {"known_limit": "Where our DFT code holds a lanthanide's 4f shell in the core, it uses pslibrary's PAW files with an added f projector. That projector was set by agreement with VASP, so a repeat in VASP isn't wholly independent. "}, "run_times": ["melt and quench of 2 cells with the learned potential PET-MAD, 64 runs (167 atoms): 2,096 to 4,806 s each on 4 vCPUs (AMD EPYC, Intel Xeon).", "r²SCAN relaxation in our DFT code, 128 runs (167 atoms): 538 to 2,374 s each on 16 vCPUs (AMD EPYC, Intel Xeon).", "HSE06 single point in our DFT code, 4 runs (167 atoms): 766 to 1,958 s each on 16 vCPUs (AMD EPYC, Intel Xeon)."]}